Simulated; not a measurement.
{"molecule": "SiH(OSiH3)", "what": "The cross section and rate for the ionisation of hydrido(siloxo)silicon by electrons, with its polarisability, in the gas", "formula": "H4OSi2", "ligands": {"OSiH3": "siloxo"}, "about": "Each species is calculated as one molecule in vacuum, in its lowest form found. Molecules are chosen to fill series, and some have never been made.", "series": ["The ions of Si(OSiH3)X, in the gas", "The ions of SiHX, in the gas", "The ions of SiHₙ(OSiH3), in the gas"], "method": {"structure": "The lowest form found of the neutral, a singlet, from starts that the learned potential OrbMol-v2 proposed. It was relaxed in ωB97X-D3(BJ), in PySCF.", "cross_section": "The binary-encounter-Bethe (BEB) model of Kim and Rudd (Phys. Rev. A 50, 3954), a formula with no fitted constant, on the binding and kinetic energies of Hartree–Fock orbitals from PySCF 2.15.1. Those are in def2-TZVP. The level with the largest share (96%) of the orbital that ωB97X-D3(BJ)'s ion lacks is moved to ωB97M-V's vertical ionisation energy, as is any that lies above that, and the others keep Hartree–Fock's energies, which are often too deep. The rates depend strongly on those levels, so they're rougher than the peak. It's the total over all the ions that a collision gives, but leaves out excitation followed by autoionisation. Orbitals of like energies are listed together. Atoms beyond Ne have that basis uncontracted, and SBKJC core potentials, after Huo and Kim (Chem. Phys. Lett. 319, 576). Ionisation from those cores is left out.", "on_G₀W₀'s_levels": "The same sum, on ωB97X-D3(BJ)'s orbitals in that basis, with their binding energies from PySCF's G₀W₀ (density-fitted, by analytic continuation), and with no level moved. Each estimates a band of the photoelectron spectrum, without spin–orbit coupling, though beyond about 20 eV a real band often breaks up into satellites. Levels that DFT puts deeper than 40 eV only keep DFT's energies, and are marked so. A level's make-up is Löwdin's, in the free atoms' orbitals.", "dipole_and_polarisability": "ωB97M-V without its VV10 term, in PySCF, with all electrons in x2c-TZVPPall and diffuse functions. The polarisability is the electronic part alone, from the dipole in small static fields."}, "checks_against_measurements": ["On 13 measured peak cross sections of main-group molecules (etchants, CO2 and halides of Si, Ga, Ge and Sn), BEB on Hartree–Fock's levels is off by a mean of 1.54 Å² (20.6%), and it misses the limits that were set beforehand (20% in values, 50% in their differences, and 85% of those with the right sign). Its mean signed error is -9.8%, and its largest is 3.71 Å². Its differences between related molecules are 38% off, and 10 of the 11 that are clearly not zero have the right sign. On those 13, BEB on G₀W₀'s levels is off by 22.7%, and misses the limits too. On 7 more (alcohols, oxides of nitrogen and C2H2), which are too few to judge, the two are off by 12.5% and 20.6%, or 16.1% and 19.5% with a rough value for SiMe4.", "The rates, and the cross sections away from the peak, aren't checked.", "On 240 measured photoelectron bands up to 20 eV, of 50 small closed-shell molecules with no metal (matched in order), G₀W₀ is off by a mean of 0.24 eV (1.6%) and at most 1.0 eV, which passes the limit of 3% that was set beforehand. On 58 measured first bands of closed shells, many with heavy atoms, G₀W₀ is off by a mean of 0.15 eV (1.3%) and at most 0.5 eV, which passes the limit of 3% that was set beforehand. Radicals' aren't checked.", "On 16 measured polarisabilities (of hydrides, halides, three metallocenes and OsO4), ωB97M-V is off by a mean of 0.31 Å³ (3.6%), which passes the limit of 6% that was set beforehand, as do its trends. It had no case like this one, so this counts as unchecked."], "vertical_ionisation_energy_eV": {"ωB97M-V": 8.99, "PBE0-D3(BJ)": 8.85, "r²SCAN-D4": 8.74, "B2GP-PLYP-D3(BJ)": 8.88, "CCSD(T)": 9.05}, "Hartree–Fock_orbitals_[binding_eV,kinetic_eV,electrons]": [[9.0, 15.5, 2, "moved to the ionisation energy"], [12.8, 25.3, 4], [14.4, 25.9, 2], [15.6, 42.9, 2], [16.2, 37.4, 2], [18.2, 23.6, 2], [21.3, 31.6, 2], [36.6, 71.1, 2], [559.7, 794.4, 2]], "BEB_cross_section_Å²": {"10 eV": 0.254, "12 eV": 0.754, "15 eV": 1.76, "20 eV": 3.83, "30 eV": 6.73, "50 eV": 8.74, "70 eV": 8.99, "100 eV": 8.55, "200 eV": 6.56, "500 eV": 3.75, "1000 eV": 2.25}, "its_peak": {"eV": 66, "Å²": 9.0}, "BEB_rate_coefficient_for_Maxwellian_electrons_m³_per_s": {"kT = 2 eV": {"value": 3.8e-16, "with_the_methods'_highest_and_lowest_ionisation_energies": [3.6e-16, 4.4e-16]}, "kT = 3 eV": {"value": 2.6e-15, "with_the_methods'_highest_and_lowest_ionisation_energies": [2.5e-15, 2.8e-15]}, "kT = 5 eV": {"value": 1.5e-14, "with_the_methods'_highest_and_lowest_ionisation_energies": [1.4e-14, 1.6e-14]}, "kT = 10 eV": {"value": 6.9e-14, "with_the_methods'_highest_and_lowest_ionisation_energies": [6.9e-14, 7.2e-14]}}, "on_G₀W₀'s_levels": {"G₀W₀_levels_[binding_eV,kinetic_eV,electrons,make-up]": [[9.2, 17.5, 2, "48% Si 3p, 26% Si 3s"], [12.2, 28.4, 2, "49% H 1s, 27% O 2p"], [12.2, 31.7, 2, "46% H 1s, 32% O 2p"], [13.6, 26.3, 2, "32% H 1s, 25% O 2p"], [14.3, 39.6, 2, "61% O 2p, 24% Si 3p"], [14.9, 36.0, 2, "48% O 2p, 23% H 1s"], [16.9, 22.2, 2, "34% H 1s, 33% Si 3s"], [19.5, 28.7, 2, "47% O 2p, 35% Si 3s"], [31.0, 71.3, 2, "75% O 2s"], [523.4, 793.8, 2, "100% O 1s", "DFT's"]], "BEB_cross_section_Å²": {"10 eV": 0.193, "12 eV": 0.652, "15 eV": 1.83, "20 eV": 4.17, "30 eV": 7.27, "50 eV": 9.4, "70 eV": 9.65, "100 eV": 9.16, "200 eV": 7.02, "500 eV": 4.01, "1000 eV": 2.4}, "its_peak": {"eV": 66, "Å²": 9.67}, "BEB_rate_coefficient_for_Maxwellian_electrons_m³_per_s": {"kT = 2 eV": 3.6e-16, "kT = 3 eV": 2.6e-15, "kT = 5 eV": 1.5e-14, "kT = 10 eV": 7.4e-14}, "agreement": "Its first level, at 9.15 eV, is 2% above ωB97M-V's vertical ionisation energy. Its peak is 7% above that on Hartree–Fock's levels, and its rate at kT = 3 eV is 1% above theirs."}, "in_ωB97M-V": {"dipole_moment_D": 0.68, "mean_polarisability_Å³": 9.1}, "atoms_in_ωB97X-D3(BJ)_Å": "Si 0.000 0.000 0.000; H 1.119 -0.551 0.907; Si -1.454 -0.461 2.689; O -1.216 -0.038 1.108; H -0.173 -0.914 3.283; H -2.453 -1.553 2.741; H -1.965 0.720 3.421", "run_times": ["ωB97X-D3(BJ) relaxations of a neutral species, with its vibrations, and its single points in four functionals and with spin–orbit coupling, and its ions at that structure, its Hartree–Fock orbitals and its dipole in small fields, in PySCF (7 atoms): 272 s on 4 vCPUs (AMD EPYC).", "ωB97X-D3(BJ) single points of a neutral and its cation, with the neutral's Hartree–Fock orbitals and G0W0 levels, in PySCF (7 atoms): 21 s on 4 vCPUs (AMD EPYC)."]}